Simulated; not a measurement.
{"formula": "Na3Zn2PtO6", "space_group": "C2/m", "property": "magnetic ground state among collinear orders", "method": {"name": "r²SCAN", "program": "dft", "known_error": "On oxides and halides that come out as metals without a U in our tests, it told rightly whether a magnet has a net moment or is an antiferromagnet in 25 of 44, and gave moments to 32 of 38 that have no magnetic order. Its competing phases and elements may have used any of our builds. Put on one zero, their energies agreed within 0.13 meV per atom in nine of ten, but about one magnetic run in fifty ended in another state."}, "notes": ["The moments are spins alone, and a site's is that within a sphere whose radius is about 0.4 of its atom's shortest bond.", "A label such as O1 counts that element's sites, in the structure's order.", "The values with spin–orbit coupling rest on a further run, with no atom moved and the spins started along c. All the others leave it out.", "Without a U, r²SCAN can turn an insulating oxide or halide with moments into a metal.", "r²SCAN can give a metal moments that are too large, or that the real one lacks, and can choose the wrong order."], "caution": "Some of these results are doubtful; see the notes after them.", "structure": {"cell": {"a": 5.361, "b": 9.275, "c": 5.531, "beta": 109.03}, "sites": [["Na", "2a", 0, 0, 0], ["Na", "4g", 0, 0.329, 0], ["Zn", "4h", 0, 0.1667, 0.5], ["Pt", "2d", 0, 0.5, 0.5], ["O", "4i", 0.2518, 0, 0.7039], ["O", "8j", 0.2269, 0.3412, 0.7056]], "relaxed_in": "r²SCAN", "starting_structure": "a calculated one from the Alexandria database"}, "values": {"magnetic_order": "ferromagnetic", "kind_of_order_is_decided_in_this_method": true, "net_moment_μB_per_formula_unit": 1.0, "magnetisation_T": 0.09, "site_moments_μB": {"Pt": 0.27, "O1": 0.11, "O2": 0.09}, "spin_polarisation_at_fermi_level_percent": -97, "whole_band_gap_of_the_insulating_spin_eV": 3.0, "with_spin_orbit": {"sizes_of_spin_moments_μB": {"Pt": 0.21}, "net_spin_moment_μB_per_formula_unit": 0.78}, "without_it_on_the_same_k_points": {"sizes_of_spin_moments_μB": {"Pt": 0.27}, "net_spin_moment_μB_per_formula_unit": 1.0}, "list_of_orders": [{"order": "parallel spins", "energy_meV_per_magnetic_atom": 0}, {"order": "spins opposed in all of the Pt–Pt pairs at 5.53 Å", "energy_meV_per_magnetic_atom": 8.7}, {"order": "no moments", "energy_meV_per_magnetic_atom": 42}]}, "ground_state": {"method": "r²SCAN", "program": "dft", "energy_above_hull_meV_per_atom": 0}, "notes_on_the_results": {"notes": ["By their coarse meshes of k-points, the list's energies can be several meV off.", "The polarisation is averaged over about 0.1 eV, and is negative since it favours the minority spin.", "This is the lowest state found from seven collinear starts. The list's distances and energies, per Pt, are from rougher runs with fewer k-points, on the structure relaxed from parallel spins. With the full k-points, and relaxed only where that promised a gain, the best other state lies 7.1 meV per Pt higher.", "The ground state's Fermi level lies about 0.3 eV below a gap of about 2.6 eV, with 1 hole between them for every 12 atoms. It is a half-metal, with its gap in the majority spin.", "Spin–orbit coupling takes the ground state's density of states at the Fermi level from 0.42 to 0.53 per eV per atom."]}}